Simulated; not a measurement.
{"formula": "K2NdTmS4", "space_group": "P2/m", "property": "effective masses", "method": {"name": "r²SCAN+rVV10 without spin–orbit coupling or phonons, as the bare bands' conductivity masses, averaged over each edge's carriers at 300 K", "program": "Our DFT code and BoltzTraP2 26.3.1", "known_error": "We have no test with 4f electrons in the core, and in our tests against HSE06 with spin–orbit coupling, r²SCAN's mean masses were 8% off for the electrons of 12 semiconductors and 13% off for the holes of nine, which were mostly too light."}, "notes": ["A carrier's mass is the harmonic mean over directions.", "The distance to the next band is the least at one k-point, among the states within 0.1 eV of the edge.", "Real 4f levels, which are left out, can lie within the gap, and then take the place of a band edge.", "Coordinates of k are in the reciprocal axes of the conventional cell.", "The remaining notes are on the crystal's structure and ground state.", "Nd and Tm are calculated as trivalent, with their 4f electrons held in the core, so those moments and levels are left out. Their PAW files are pslibrary's, regenerated with an added f projector that was set by agreement with VASP.", "Tm's empty 4f level may really lie below the conduction band, and narrow the gap.", "The gap in r²SCAN+rVV10 is usually too narrow, unless a real 4f level lies inside it."], "values": {"electron_mass_mₑ": 0.58, "electron_masses_by_direction_mₑ": {"along b": 0.47, "at 6° from the normal to the bc plane": 0.57, "at 6° from c": 0.81}, "electron_density_of_states_mass_mₑ": 1.0, "effective_density_of_conduction_states_at_300_K_per_cm3": 2.7e+19, "conduction_bottom_at": "zone-boundary point k = (0.5, 0.5, −0.5)", "distance_to_the_next_conduction_band_eV": 0.05, "hole_mass_mₑ": 0.87, "hole_masses_by_direction_mₑ": {"along a": 0.63, "along b": 0.64, "normal to the ab plane": 3.4}, "hole_density_of_states_mass_mₑ": 1.6, "effective_density_of_valence_states_at_300_K_per_cm3": 5e+19, "valence_top_at": "Γ", "distance_to_the_next_valence_band_eV": 0.0}, "structure": {"cell": {"a": 7.048, "b": 4.064, "c": 7.644, "beta": 107.87}, "sites": [["K", "1a", 0, 0, 0], ["K", "1e", 0.5, 0.5, 0], ["Nd", "1f", 0, 0.5, 0.5], ["Tm", "1g", 0.5, 0, 0.5], ["S", "2m", 0.2476, 0, 0.7084], ["S", "2n", 0.2761, 0.5, 0.2966]], "relaxed_in": "r²SCAN+rVV10", "starting_structure": "a calculated one from the Alexandria database"}, "ground_state": {"method": "r²SCAN+rVV10", "program": "our DFT code", "energy_above_hull_meV_per_atom": 11, "magnetic_order_without_4f_moments": "none"}, "notes_on_the_results": {"notes": ["The conduction band comes within 0.02 eV of its bottom at Γ too.", "Two bands meet at the valence top, to within 5 meV."]}, "run_times": {"this_property": ["Our DFT code, r²SCAN+rVV10 single point with band energies (8 atoms, 50 k-points, bands at 75 k-points): 18 s on 4 vCPUs (Intel Xeon).", "Our DFT code, r²SCAN+rVV10 single point with band energies, 4 runs (8 atoms, 50 k-points): from 5 s (bands at 254 k-points) to 13 s (bands at 320 k-points) on 16 vCPUs, summing to 32 s.", "BoltzTraP2, band interpolation and Boltzmann transport (8 atoms, 5 bands, 577 irreducible k-points): 7 s on 4 vCPUs (AMD EPYC).", "Together these used 10 vCPU-minutes."]}}